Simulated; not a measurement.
{"formula": "SrZrNi10", "space_group": "Pmmm", "property": "plasma frequency and Fermi velocity", "method": {"name": "r²SCAN", "program": "The DFT code and BoltzTraP2 26.3.1", "known_error": "In our tests on 28 metals, its plasma frequencies missed the measured ones by 13% in the median and were mostly too high, most of all in the magnets Fe and FeSn, at 1.7 and 2.6 times the measured."}, "notes": ["BoltzTraP2 interpolated the bands from 1440 irreducible k-points. The sums over the Fermi surface are at 300 K, without spin–orbit coupling. The plasma frequency is Drude's, unscreened. All electrons are taken to have one mean free path λ, which isn't calculated. Correlations that make electrons heavier are left out.", "These are the figures of the magnetic order that is given, and can change much with that order.", "The remaining notes are on the crystal's structure and ground state.", "r²SCAN can give a metal moments that are too large, or that the real one lacks, and can choose the wrong order."], "values": {"plasma_frequency_eV": 3.67, "rms_fermi_velocity_1e5_m_per_s": 3.01, "resistivity_times_mean_free_path_1e-16_ohm_m2": 12.7, "lowest_plasma_frequency_eV": 3.11, "highest_plasma_frequency_eV": 4.17, "resistivity_times_mean_free_path_along_best_axis_1e-16_ohm_m2": 9.88, "resistivity_times_mean_free_path_along_worst_axis_1e-16_ohm_m2": 17.0, "spin_polarisation_of_current_percent": 7}, "structure": {"cell": {"a": 3.911, "b": 4.841, "c": 8.432}, "sites": [["Sr", "1a", 0, 0, 0], ["Zr", "1g", 0, 0.5, 0.5], ["Ni", "1d", 0.5, 0, 0.5], ["Ni", "1f", 0.5, 0.5, 0], ["Ni", "2q", 0, 0, 0.3446], ["Ni", "2r", 0, 0.5, 0.1847], ["Ni", "4v", 0.5, 0.2578, 0.2639]], "relaxed_in": "r²SCAN", "starting_structure": "a calculated one from the Alexandria database"}, "ground_state": {"method": "r²SCAN", "program": "dft", "energy_above_hull_meV_per_atom": 38, "magnetic_order": "ferromagnetic"}, "notes_on_the_results": {"notes": ["The plasma frequency is 4.17 eV along a, 3.67 along b and 3.11 along c, with a root mean square of 3.67.", "The resistivity times λ is 9.88 × 10⁻¹⁶ Ω m² along a, 13.1 along b and 17.0 along c, with a harmonic mean of 12.7.", "The mean plasma frequency is 2.68 eV for the majority spin and 2.51 eV for the minority spin, which add in squares. In these sums the two spins have 0.18 and 0.58 states per eV and atom, with root-mean-square velocities of 4.48 and 2.36 × 10⁵ m/s. With one relaxation time, the current's spin polarisation is 7%, in favour of the majority spin."]}, "run_times": {"this_property": ["r²SCAN single point with band energies, 11 runs (12 atoms, 550 k-points, spin-polarised): from 30 s (bands at 92 k-points) to 60 s (bands at 320 k-points) on 16 vCPUs (AMD EPYC), summing to 7.5 min.", "BoltzTraP2, band interpolation and Boltzmann transport, 4 runs (12 atoms, 22 bands): from 7 s (92 irreducible k-points) to 18 s (1,440 irreducible k-points) on 4 vCPUs (Intel Xeon), summing to 43 s.", "Together these used 2.0 vCPU-hours."]}}